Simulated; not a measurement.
{"formula": "Na3LuSi2O7", "space_group": "P6_3/m", "property": "effective masses", "method": {"name": "r²SCAN without spin–orbit coupling or phonons, as the bare bands' conductivity masses, averaged over each edge's carriers at 300 K", "program": "The DFT code and BoltzTraP2 26.3.1", "known_error": "We have no test on bands as narrow as its holes', whose masses depend strongly on the functional, and whose real carriers often hop as small polarons, while in our tests the electrons' masses of 12 semiconductors were 8% off HSE06's."}, "notes": ["A carrier's mass is the harmonic mean over directions.", "The distance to the next band is the least at one k-point, among the states within 0.1 eV of the edge.", "A density-of-states mass gives the effective density of states at 300 K, and can lie under the conductivity mass where a band isn't parabolic.", "r²SCAN puts lutetium's filled 4f level too high, so it may form the valence top here or mix into it, where a real crystal's doesn't.", "The remaining notes are on the crystal's structure and ground state.", "The gap in r²SCAN is typically 20 to 30% too narrow, by our tests."], "caution": "Some of these results are doubtful; see the notes after them.", "values": {"electron_mass_mₑ": 0.52, "electron_masses_by_direction_mₑ": {"in the ab plane": 0.52, "along c": 0.51}, "electron_density_of_states_mass_mₑ": 0.51, "effective_density_of_conduction_states_at_300_K_per_cm3": 9.1e+18, "conduction_bottom_at": "Γ", "distance_to_the_next_conduction_band_eV": 0.66, "hole_mass_mₑ": 21, "hole_masses_by_direction_mₑ": {"in the ab plane": 36, "along c": 12}, "hole_density_of_states_mass_mₑ": 18, "effective_density_of_valence_states_at_300_K_per_cm3": 1.9e+21, "valence_top_at": "M", "distance_to_the_next_valence_band_eV": 0.0}, "structure": {"cell": {"a": 9.35, "c": 13.639}, "sites": [["Na", "2b", 0, 0, 0], ["Na", "2c", "1/3", "2/3", 0.25], ["Na", "2d", "2/3", "1/3", 0.25], ["Na", "12i", 0.0155, 0.3316, 0.0883], ["Lu", "2a", 0, 0, 0.25], ["Lu", "4f", "1/3", "2/3", 0.0188], ["Si", "12i", 0.0185, 0.3465, 0.6403], ["O", "6h", 0.421, 0.3203, 0.25], ["O", "12i", 0.0474, 0.8501, 0.1404], ["O", "12i", 0.1268, 0.6117, 0.1199], ["O", "12i", 0.1715, 0.4417, 0.5642]], "relaxed_in": "r²SCAN", "starting_structure": "a measured one from the Crystallography Open Database"}, "ground_state": {"method": "r²SCAN", "program": "dft", "energy_above_hull_meV_per_atom": 9, "magnetic_order": "none"}, "notes_on_the_results": {"notes": ["With spin–orbit coupling the valence top is at Γ, so the holes' masses may differ from these."]}, "run_times": {"this_property": ["r²SCAN single point with band energies, 8 runs (78 atoms, 18 k-points): from 57 s (bands at 10 k-points) to 7.2 min (bands at 218 k-points) on 16 vCPUs, summing to 29 min.", "BoltzTraP2, band interpolation and Boltzmann transport (78 atoms, 25 bands, 334 irreducible k-points): 12 s on 4 vCPUs (AMD EPYC).", "Together these used 7.8 vCPU-hours."]}}